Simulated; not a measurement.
{"formula": "ZnGeN2", "space_group": "I-42d", "property": "infrared spectrum", "method": {"name": "r²SCAN, from the harmonic vibrations at Γ and the Born charges", "program": "dft", "known_error": "In our tests of r²SCAN on 200 measured infrared and Raman lines of 41 crystals, half of the frequencies were within 1.6% and nine in ten within 7%, soft ones worst, but no intensity was compared with a measurement."}, "notes": ["By symmetry, the optical modes are A1 + 3B1, seen in Raman spectra alone; 3B2 + 6E, seen in both Raman and infrared spectra; and 2A2, seen in neither.", "Only a few kinds of bond are examined in naming a mode's motion, so it may also stretch others.", "The lines are at their harmonic, transverse frequencies. Stability away from Γ wasn't calculated. Intensities are areas, averaged over directions and for a mole of the formula as it's written. A relative one has the largest as 100, and is null where symmetry forbids the line. Brackets give the direction of the field that is absorbed. Only the main shares of the kinetic energy are given.", "The remaining notes are on the crystal's structure and ground state.", "The gap in r²SCAN is typically 20 to 30% too narrow, by our tests."], "values": {"infrared_active_lines": 9, "strongest_line_cm-1": 584, "its_intensity_km_per_mol": 1309, "total_intensity_km_per_mol": 3477, "highest_polar_longitudinal_frequency_cm-1": 819, "lines": [{"frequency_cm-1": 171, "symmetry": "E (⊥ c)", "relative_intensity": 0, "raman_active": true, "kinetic_energy": "Zn 86%"}, {"frequency_cm-1": 176, "symmetry": "B1", "relative_intensity": null, "raman_active": true, "kinetic_energy": "Zn 88%"}, {"frequency_cm-1": 186, "symmetry": "B2 (∥ c)", "relative_intensity": 0, "raman_active": true, "kinetic_energy": "Zn 56%, Ge 39%"}, {"frequency_cm-1": 230, "symmetry": "E (⊥ c)", "relative_intensity": 2, "raman_active": true, "kinetic_energy": "Ge 49%, Zn 46%"}, {"frequency_cm-1": 297, "symmetry": "E (⊥ c)", "relative_intensity": 3, "raman_active": true, "kinetic_energy": "Ge 74%, Zn 21%"}, {"frequency_cm-1": 359, "symmetry": "B1", "relative_intensity": null, "raman_active": true, "kinetic_energy": "Ge 86%"}, {"frequency_cm-1": 481, "symmetry": "E (⊥ c)", "relative_intensity": 41, "raman_active": true, "kinetic_energy": "N 92%"}, {"frequency_cm-1": 485, "symmetry": "B2 (∥ c)", "relative_intensity": 60, "raman_active": true, "kinetic_energy": "N 87%"}, {"frequency_cm-1": 567, "symmetry": "A2", "relative_intensity": null, "raman_active": false, "kinetic_energy": "N 100%"}, {"frequency_cm-1": 584, "symmetry": "E (⊥ c)", "relative_intensity": 100, "raman_active": true, "kinetic_energy": "N 83%, Ge 16%", "motion": "stretches Ge–N"}, {"frequency_cm-1": 620, "symmetry": "A1", "relative_intensity": null, "raman_active": true, "kinetic_energy": "N 100%"}, {"frequency_cm-1": 666, "symmetry": "B1", "relative_intensity": null, "raman_active": true, "kinetic_energy": "N 96%", "motion": "stretches Ge–N"}, {"frequency_cm-1": 726, "symmetry": "E (⊥ c)", "relative_intensity": 29, "raman_active": true, "kinetic_energy": "N 93%", "motion": "stretches Ge–N"}, {"frequency_cm-1": 741, "symmetry": "B2 (∥ c)", "relative_intensity": 30, "raman_active": true, "kinetic_energy": "N 92%", "motion": "stretches Ge–N"}, {"frequency_cm-1": 766, "symmetry": "A2", "relative_intensity": null, "raman_active": false, "kinetic_energy": "N 100%", "motion": "stretches Ge–N"}]}, "structure": {"cell": {"a": 4.552, "c": 8.742}, "sites": [["Zn", "4a", 0, 0, 0], ["Ge", "4b", 0, 0, 0.5], ["N", "8d", 0.2823, 0.25, 0.125]], "relaxed_in": "r²SCAN", "starting_structure": "a calculated one from the Alexandria database"}, "ground_state": {"method": "r²SCAN", "program": "dft", "energy_above_hull_meV_per_atom": 6, "magnetic_order": "none"}, "notes_on_the_results": {"notes": ["The Born charges, as means over directions and each element's atoms, are 1.99 for Zn, 3.21 for Ge and −2.60 for N.", "The remaining notes are on the crystal's structure and ground state.", "The crystal lies 6 meV per atom above another structure of this formula, a measured one (COD 1528213) in space group Pna2_1."]}, "run_times": {"this_property": ["r²SCAN DFPT Γ-point phonons, permittivity and Born charges with their ground state (8 atoms, 147 k-points, further k-points of its own for the field's response): 23 s on 16 vCPUs (AMD EPYC)."]}}